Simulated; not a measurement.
{"material": "amorphous SiO₂/largely crystalline HfO₂ with an oxide layer of 50% Be and 50% Tm", "family": "dipole layers between amorphous silica and largely crystalline hafnia", "design": {"dopant": "Be", "codopant": "Tm", "share": 50}, "added_cations_1e14_per_cm2": {"Be": 3.63, "Tm": 3.63}, "method": "Learned potentials made this structure. NEP89 quenched the two films, and PET-MAD relaxed them, and then, with every mass set to 25 u, melted the middle of the stack at 5000 K, held it at 3200 K for 4.5 ps, cooled it to 1400 K in 9 ps and then to 100 K, and relaxed it. r²SCAN in our DFT code at 500 eV (PAW, Γ point, dipole correction) then relaxed it for up to 12 steps, towards 0.12 eV/Å. Atoms tagged 0 stayed where the potentials put them, and those tagged 2 moved as one body. The undoped stacks' and crystalline oxides' values were calculated beforehand in our DFT code, with the same PAW files. A threshold shift is the vacuum step of a blank, which is the same stack with a layer of HfO₂, less this stack's. The learned potential is poor for open 4f shells, so it melted Lu in place of Tm, and only the DFT relaxation tells the two apart. There Tm is trivalent, with its 4f electrons held in the core, so their levels are left out of the gap.", "check_against_measurements": "This method missed its check: for six elements, differences between mean shifts were 0.32 V off, where 0.25 was allowed and predicting no change gives 0.44. That supports a large change's direction, and not its size. The other quantities are unchecked. No measured shift was compared for Be. No measured shift was compared for Tm.", "limits": "There is no silicon channel, gate metal or fixed charge, and the layer was put at the interface by hand. The potentials have no explicit long-range electrostatics. PET-MAD's energies favour large dipoles more than r²SCAN's do, so it probably exaggerates differences between layers. The slab's free faces can set its gap. The melt's height is fixed by an assumed volume for each oxide, which the added thickness mostly repeats.", "note": "This is one small glass. Its step scatters from glass to glass by 0.6 to 1.2 V, depending on the layer, so only the mean of many is a prediction. A state's shares are as our DFT code divides it among the atoms, and another division would give other shares.", "caution": "Some of these results are doubtful; see the notes after them.", "zero_of_the_shifts": "The blank only adds HfO₂ to HfO₂, which should shift nothing, yet its vacuum step lies 0.26 ± 0.05 V from that of the stack with no layer, for an unknown cause. So the zero of these shifts is unsure by about that much, and those from the blank were mostly more negative than the measured ones. This layer's mean shift is negative from the blank and positive from the stack with no layer, so the calculation doesn't show which way it moves a threshold.", "threshold_shift_of_all_cells_V": {"mean": -0.06, "standard_error": 0.083, "cells": 127, "mean_from_the_stack_with_no_layer": 0.203}, "r2SCAN": {"vacuum_step_hafnia_less_silica_eV": -1.825, "slab_gap_eV": 4.147, "highest_filled_state_shares": {"O": 0.95, "Si": 0.0, "Hf": 0.03, "Be": 0.0, "Tm": 0.02}, "lowest_empty_state_shares": {"O": 0.4, "Si": 0.0, "Hf": 0.59, "Be": 0.0, "Tm": 0.0}, "threshold_shift_V": 0.199, "largest_force_left_eV_per_angstrom": 0.109, "dopants": {"Be": {"effective_coordination_number": 2.9, "oxygen_bond_angstrom": 1.549, "share_of_its_oxygens_on_Si": 0.36, "share_of_its_oxygens_on_Hf": 0.82}, "Tm": {"effective_coordination_number": 5.26, "oxygen_bond_angstrom": 2.193, "share_of_its_oxygens_on_Si": 0.43, "share_of_its_oxygens_on_Hf": 0.81}}, "Si_O_Si_bridges": 38, "oxygens_on_one_Si": 20, "O_O_bonds": 0}, "structure_from_the_learned_potentials": {"cell_angstrom": [10.5, 10.5, 28.0], "elements": "O O O Si O Si Si Si O O O O O O Si O Si Si O O O O O O Si O Si O O Si Si Si O Si O O O Si Si O O O O O O O O Si O O O Si O Si O O O O O O Si O Si O Si O Si O Si O Si O O O O O O O Hf O O O O O O Hf Hf Hf O Hf O Hf O O Hf O O O O O O O O O O Hf O O Hf O O O O Hf O Hf Hf O O O O Hf O Hf O O Hf O O O Hf Hf O O Hf Hf Hf Hf O Hf Hf O O Hf Be Tm O Tm O O O Be Be O O O O O Be Tm Tm O", "tags": "101000111111111001111000110001010101111100111011101011100000001001110000112112112122122211111222121211211222112211112222212112211111212222212221111111111111111111", "positions_angstrom": [[5.872, 7.513, 11.458], [4.009, 0.845, 5.636], [1.448, 1.808, 11.951], [4.506, 9.771, 5.751], [3.148, 3.468, 6.103], [2.521, 4.906, 6.699], [3.456, 4.914, 9.654], [9.071, 2.978, 9.113], [4.991, 10.453, 12.27], [10.336, 9.547, 12.186], [8.326, 8.817, 13.794], [10.335, 0.128, 14.902], [2.224, 5.63, 10.416], [6.204, 9.549, 16.97], [4.378, 5.211, 14.66], [4.399, 2.02, 7.996], [7.486, 9.611, 5.942], [4.034, 1.952, 9.588], [1.214, 4.401, 19.308], [3.068, 0.771, 10.044], [7.449, 0.676, 11.598], [7.993, 0.663, 5.801], [10.472, 0.589, 6.185], [8.596, 8.468, 5.528], [7.781, 2.332, 11.745], [4.953, 0.58, 15.384], [9.773, 7.464, 6.084], [3.448, 8.718, 5.039], [9.188, 4.302, 8.213], [5.872, 0.32, 10.992], [3.411, 1.947, 6.698], [0.791, 9.415, 15.462], [0.634, 7.739, 5.194], [0.271, 2.752, 11.469], [2.069, 1.305, 7.356], [3.117, 4.831, 13.78], [1.114, 7.103, 12.295], [1.114, 8.656, 11.698], [0.928, 5.763, 11.345], [7.942, 3.03, 10.285], [2.666, 6.396, 5.991], [0.243, 10.16, 8.581], [9.029, 8.244, 9.928], [3.342, 3.354, 10.012], [0.694, 4.251, 12.101], [9.349, 5.873, 6.011], [5.923, 9.817, 9.72], [6.223, 10.025, 15.37], [1.081, 8.362, 10.083], [8.902, 1.745, 8.079], [5.452, 1.777, 10.392], [9.834, 4.478, 6.724], [7.467, 6.081, 9.908], [8.717, 6.782, 10.663], [10.49, 2.81, 9.901], [1.863, 9.152, 6.88], [10.144, 7.732, 7.66], [6.03, 9.548, 5.169], [9.42, 3.087, 5.919], [0.948, 4.583, 6.873], [9.185, 1.55, 6.479], [3.348, 5.159, 8.057], [5.946, 6.645, 10.099], [7.209, 9.273, 7.505], [2.166, 7.961, 5.765], [4.039, 5.984, 16.079], [10.349, 8.622, 9.032], [10.081, 5.898, 10.463], [1.078, 0.036, 7.241], [4.611, 9.432, 7.348], [5.838, 8.989, 8.303], [5.655, 7.423, 8.691], [9.409, 2.136, 12.249], [4.879, 5.439, 10.169], [1.834, 4.282, 22.908], [8.41, 0.75, 19.094], [8.442, 7.676, 19.087], [4.272, 0.773, 22.958], [9.058, 0.009, 13.327], [0.42, 2.428, 17.408], [1.869, 2.536, 20.951], [8.784, 9.43, 17.365], [1.832, 0.782, 22.905], [7.085, 7.777, 22.909], [0.553, 0.708, 19.28], [5.71, 4.277, 21.435], [0.462, 4.279, 21.433], [8.378, 6.026, 22.533], [3.035, 0.877, 19.075], [7.258, 2.448, 18.796], [0.801, 7.919, 19.165], [4.705, 4.376, 17.452], [7.877, 4.304, 15.689], [4.275, 4.275, 22.959], [5.71, 0.775, 21.436], [9.523, 0.778, 22.961], [0.314, 3.891, 15.201], [1.871, 9.527, 20.951], [7.847, 6.891, 15.102], [9.526, 4.277, 22.958], [3.544, 5.789, 18.574], [3.316, 2.972, 17.624], [9.841, 2.53, 21.143], [5.907, 2.548, 17.32], [9.347, 5.923, 17.407], [8.376, 9.525, 22.534], [9.846, 9.53, 21.145], [4.593, 2.525, 21.145], [9.741, 0.745, 17.602], [5.966, 4.286, 19.263], [7.12, 6.028, 20.949], [9.844, 6.028, 21.139], [6.435, 5.928, 17.24], [6.736, 7.394, 13.28], [5.88, 7.887, 19.273], [9.605, 3.947, 16.676], [8.375, 2.527, 22.535], [4.595, 9.524, 21.143], [7.121, 9.522, 20.952], [7.085, 4.279, 22.905], [1.834, 7.776, 22.902], [7.246, 9.444, 18.824], [1.871, 6.024, 20.946], [9.927, 7.792, 17.707], [10.354, 8.035, 15.549], [4.595, 6.025, 21.142], [0.459, 0.781, 21.435], [5.913, 0.664, 19.257], [3.52, 9.203, 17.744], [8.447, 2.124, 16.896], [2.005, 9.664, 18.877], [1.801, 2.523, 18.821], [9.526, 7.776, 22.955], [8.549, 4.01, 18.808], [0.462, 7.776, 21.43], [5.713, 7.775, 21.435], [3.126, 6.024, 22.531], [3.125, 2.527, 22.534], [4.275, 7.774, 22.959], [7.605, 5.781, 18.889], [3.126, 9.524, 22.533], [7.118, 2.526, 20.952], [7.082, 0.776, 22.905], [3.656, 10.29, 13.804], [7.362, 5.732, 15.913], [6.717, 2.634, 15.101], [4.972, 3.85, 15.399], [4.532, 0.838, 17.592], [0.842, 9.754, 17.107], [7.432, 0.48, 14.801], [7.009, 2.917, 12.981], [2.289, 5.533, 19.441], [2.272, 0.61, 11.292], [2.873, 1.46, 14.12], [2.35, 9.679, 12.076], [5.634, 8.84, 14.429], [5.596, 5.922, 13.898], [2.237, 9.225, 14.854], [8.976, 7.814, 14.785], [1.835, 3.264, 13.928], [4.65, 7.469, 17.546], [8.377, 6.82, 12.221]]}, "structure_after_r2SCAN": {"cell_angstrom": [10.5, 10.5, 28.0], "elements": "O O O Si O Si Si Si O O O O O O Si O Si Si O O O O O O Si O Si O O Si Si Si O Si O O O Si Si O O O O O O O O Si O O O Si O Si O O O O O O Si O Si O Si O Si O Si O Si O O O O O O O Hf O O O O O O Hf Hf Hf O Hf O Hf O O Hf O O O O O O O O O O Hf O O Hf O O O O Hf O Hf Hf O O O O Hf O Hf O O Hf O O O Hf Hf O O Hf Hf Hf Hf O Hf Hf O O Hf Be Tm O Tm O O O Be Be O O O O O Be Tm Tm O", "tags": "101000111111111001111000110001010101111100111011101011100000001001110000112112112122122211111222121211211222112211112222212112211111212222212221111111111111111111", "positions_angstrom": [[6.074, 7.362, 11.386], [4.009, 0.845, 5.636], [1.583, 1.722, 11.863], [4.506, 9.771, 5.751], [3.148, 3.468, 6.103], [2.521, 4.906, 6.699], [3.593, 4.865, 9.627], [9.143, 2.969, 9.094], [5.234, 10.357, 12.23], [10.579, 9.53, 12.0], [8.644, 8.553, 13.551], [10.583, -0.176, 14.786], [2.45, 5.639, 10.457], [6.524, 9.215, 16.787], [4.714, 4.91, 14.477], [4.399, 2.02, 7.996], [7.486, 9.611, 5.942], [4.116, 1.92, 9.589], [1.597, 4.052, 19.082], [3.185, 0.708, 10.012], [7.631, 0.599, 11.461], [7.993, 0.663, 5.801], [10.472, 0.589, 6.185], [8.596, 8.468, 5.528], [7.959, 2.234, 11.699], [5.206, 0.272, 15.255], [9.773, 7.464, 6.084], [3.448, 8.718, 5.039], [9.188, 4.302, 8.213], [6.033, 0.3, 10.935], [3.411, 1.947, 6.698], [1.066, 9.081, 15.248], [0.634, 7.739, 5.194], [0.406, 2.68, 11.385], [2.069, 1.305, 7.356], [3.474, 4.617, 13.541], [1.192, 7.042, 12.196], [1.309, 8.562, 11.549], [1.07, 5.688, 11.254], [8.06, 3.034, 10.298], [2.666, 6.396, 5.991], [0.243, 10.16, 8.581], [9.176, 8.179, 9.98], [3.42, 3.316, 10.031], [0.845, 4.176, 11.992], [9.349, 5.873, 6.011], [5.985, 9.792, 9.695], [6.471, 9.719, 15.205], [1.249, 8.292, 9.937], [8.902, 1.745, 8.079], [5.55, 1.75, 10.372], [9.834, 4.478, 6.724], [7.624, 6.059, 9.69], [8.893, 6.632, 10.517], [10.589, 2.752, 9.824], [1.863, 9.152, 6.88], [10.144, 7.732, 7.66], [6.03, 9.548, 5.169], [9.42, 3.087, 5.919], [0.948, 4.583, 6.873], [9.185, 1.55, 6.479], [3.348, 5.159, 8.057], [6.098, 6.556, 9.987], [7.209, 9.273, 7.505], [2.166, 7.961, 5.765], [4.35, 5.684, 15.883], [10.429, 8.602, 9.013], [10.29, 5.806, 10.269], [1.078, 0.036, 7.241], [4.611, 9.432, 7.348], [5.838, 8.989, 8.303], [5.655, 7.423, 8.691], [9.576, 2.039, 12.189], [5.078, 5.307, 10.037], [2.263, 3.92, 22.683], [8.797, 0.415, 18.845], [8.847, 7.342, 18.878], [4.702, 0.411, 22.733], [9.268, -0.187, 13.2], [0.767, 2.086, 17.173], [2.298, 2.174, 20.726], [9.128, 9.08, 17.14], [2.262, 0.42, 22.679], [7.515, 7.415, 22.684], [0.909, 0.346, 19.037], [6.14, 3.914, 21.21], [0.891, 3.917, 21.208], [8.808, 5.663, 22.308], [3.372, 0.524, 18.895], [7.65, 2.114, 18.579], [1.191, 7.545, 18.944], [5.037, 4.068, 17.28], [8.241, 4.014, 15.478], [4.705, 3.913, 22.734], [6.139, 0.412, 21.211], [9.952, 0.416, 22.735], [0.657, 3.663, 15.01], [2.3, 9.165, 20.725], [8.151, 6.655, 14.954], [9.955, 3.915, 22.733], [3.92, 5.474, 18.371], [3.685, 2.624, 17.456], [10.271, 2.168, 20.918], [6.254, 2.231, 17.15], [9.715, 5.592, 17.2], [8.806, 9.163, 22.309], [10.276, 9.168, 20.92], [5.023, 2.163, 20.92], [10.096, 0.405, 17.329], [6.353, 3.954, 19.057], [7.55, 5.666, 20.724], [10.274, 5.666, 20.914], [6.78, 5.585, 17.015], [7.011, 7.12, 13.139], [6.297, 7.505, 19.041], [9.951, 3.637, 16.477], [8.805, 2.165, 22.31], [5.024, 9.162, 20.917], [7.551, 9.16, 20.726], [7.514, 3.917, 22.68], [2.264, 7.414, 22.677], [7.642, 9.102, 18.603], [2.3, 5.662, 20.721], [10.301, 7.448, 17.486], [10.646, 7.711, 15.308], [5.025, 5.663, 20.917], [0.888, 0.419, 21.21], [6.314, 0.319, 19.061], [3.878, 8.878, 17.54], [8.786, 1.802, 16.655], [2.348, 9.312, 18.653], [2.145, 2.167, 18.595], [9.956, 7.413, 22.73], [8.922, 3.682, 18.592], [0.891, 7.414, 21.205], [6.143, 7.412, 21.21], [3.555, 5.662, 22.306], [3.554, 2.164, 22.309], [4.704, 7.412, 22.734], [7.973, 5.466, 18.658], [3.556, 9.162, 22.308], [7.548, 2.163, 20.727], [7.511, 0.414, 22.68], [3.892, 10.041, 13.674], [7.698, 5.43, 15.679], [7.03, 2.331, 15.016], [5.255, 3.538, 15.233], [4.882, 0.518, 17.453], [1.179, 9.373, 16.892], [7.676, 0.173, 14.643], [7.145, 2.737, 12.931], [2.664, 5.199, 19.213], [2.407, 0.502, 11.253], [3.074, 1.185, 13.983], [2.57, 9.537, 11.944], [5.888, 8.534, 14.278], [5.973, 5.594, 13.766], [2.502, 8.883, 14.632], [9.28, 7.536, 14.554], [2.162, 3.057, 13.714], [5.057, 7.176, 17.278], [8.582, 6.456, 12.075]]}, "notes_on_the_results": {"known_limit": "Where our DFT code holds a lanthanide's 4f shell in the core, it uses pslibrary's PAW files with an added f projector. That projector was set by agreement with VASP, so a repeat in VASP isn't wholly independent. "}, "run_times": ["melt and quench of 2 cells with the learned potential PET-MAD, 64 runs (162 atoms): 2,083 to 5,245 s each on 4 vCPUs (AMD EPYC, Intel Xeon).", "r²SCAN relaxation in our DFT code, 128 runs (162 atoms): 116 to 1,040 s each on 16 vCPUs (AMD EPYC, Intel Xeon).", "HSE06 single point in our DFT code, 4 runs (162 atoms): 441 to 1,067 s each on 16 vCPUs (AMD EPYC, Intel Xeon)."]}